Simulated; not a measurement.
{"film": "amorphous In–Ga oxide (In:Ga = 1:5)", "defect": "one added H", "method": "Plane-wave PAW DFT in VASP 6.6.1, with the potentials In_d, Ga_d_GW, Zn, O and H, at 450 eV, in a periodic amorphous cell of about 72 metal atoms, made self-consistent at the one k-point (¼, ¼, ¼). Each run begins with a rough one in PBEsol, which in a charged cell gives a BRMIX warning, as it starts from neutral atoms. Every run is a single point at a structure that r²SCAN relaxed in our DFT code, in a cell that a learned potential had quenched. A defect's structure is a minimum from a search about one site. It needn't be the lowest there, nor its charge the stable one. The cell has one defect for about 100 O, and a uniform background cancels any charge. Its O are matched to the perfect film's by the least movement, which also names any vacant site, and a distance from the defect is from the nearest of that site and its H. r²SCAN and LAK are meta-GGAs, and HSE06 is a screened hybrid. A quadrupole coupling, as NMR sees it, is C_Q = eQV_zz/h, where V_zz is the largest principal value in size of the electric field gradient at the nucleus, with the atoms at rest and no spin. η is that tensor's asymmetry, from 0 to 1, and near 1 the sign of C_Q means little. Q is 2.85783 for ²H, −25.58 for ¹⁷O, 772 for ¹¹⁵In, 107 for ⁷¹Ga and 122 for ⁶⁷Zn, in mb (Pyykkö, Mol. Phys. 116, 1328, 2018), the last good to 8%. The cores are frozen, so their polarisation is left out. The atoms described are any H, any hydroxyl's O, the nearest metal to any H on metal and, where electrons are trapped, the nearby metal or pair of metals whose spheres gain most s electrons in r²SCAN. Beside an H, those must also match the metals that hold the electrons in our DFT code. If that leaves no O or no metal, the most changed one is added, which is that within 4 Å whose 1s level the defect moves most, up or down. In, Ga and Zn count as bonded to O within 2.65, 2.35 and 2.5 Å, and to H within 2.45, 2.2 and 2.25, and H to O within 1.3.", "film's_making": "The film is modelled by 8 cubic, periodic and stoichiometric cells of 180 atoms, with no surface and no hydrogen of their own. A learned potential cooled each from a melt, at 10 K/ps from 1,900 to 700 K, at no pressure. r²SCAN relaxed the cells to zero pressure, though a cube keeps a shear stress of about 1 GPa, and aged them: it put a vacancy (neutral, and +2) or a proton at each O, or a hydride beside each metal atom, relaxed, undid that and relaxed again, and kept any form that was over 0.04 eV lower with no O–O or metal–metal bond. A wider search can still find lower ones. A sputtered or ALD film isn't made so, and its structure may differ.", "known_errors": "Against PySCF's r²SCAN with all electrons in 11 small molecules, the gradients at In, Ga and Zn were on average 10 to 12% too small with the usual potentials, and 2 to 4% with semicore ones, which free the next s and p shells. With either they were about 4% too small at O, and 3% too large at H. In four cells of amorphous InGaZnO₄, semicore potentials raised In's by 10%, Ga's by 9% and Zn's by 4%. No value here is corrected for that. In five defects' cells with the usual potentials, a cutoff of 600 eV or four k-points moved an element's in r²SCAN by under 1% on average. No larger cell was tried, and no second code has repeated a film.", "lab_check": "Against seven measured couplings of Zn, Ga and O in crystalline oxides and hydroxides, r²SCAN's median miss was 20%, which misses our bar of 15%, LAK's 20% and HSE06's 18%. r²SCAN's were 20 to 26% too small at three Ga, 43% at the one Zn, and up to 17% too large at three O. With semicore potentials, which we tried afterwards, its median miss was 18%. We found none at In or H, or in a film.", "series": "Quadrupole couplings: added H atoms in amorphous In–Ga oxide (In:Ga = 1:5)", "cell": {"name": "cell 3, site 95", "atoms_with_no_defect": "In12 Ga60 O108", "side_Å": 13.06, "film's_density_g/cm³": 5.5}, "charge": "−1", "hydrogen_is": "a hydroxyl", "atoms_within_4_Å_of_the_defect_or_described_below,_by_their_numbers_in_this_cell,_xyz_in_Å": "H 180: 0.00 0.00 0.00; O 140: -0.79 -0.27 -0.52; O 76: 1.39 0.66 0.85; Ga 16: -0.73 0.69 -2.08; O 148: -1.13 2.17 0.37; Ga 39: -2.04 0.84 1.23; O 164: 1.80 -1.63 -0.86; Ga 41: 0.85 -2.39 0.50; O 95: -1.36 -0.64 2.14; Ga 58: 2.63 0.22 -0.50; Ga 54: 0.68 2.48 0.80; O 173: -0.89 -2.88 0.50; O 174: 1.39 -1.81 2.20; O 177: 0.02 2.31 -2.20; Ga 30: 0.12 -0.87 3.22; O 119: 0.09 -0.42 -3.36; O 97: 2.49 0.26 -2.32; Ga 51: 1.52 -1.48 -2.71; Ga 23: 2.75 -0.21 2.28; O 129: -3.60 0.46 0.18; O 169: -2.53 0.59 -2.63; Ga 22: -2.38 -2.21 1.78; Ga 71: -1.94 -3.16 -0.97; O 121: 0.20 2.85 2.58; O 115: 1.40 0.37 3.65; O 165: 3.87 -0.48 0.72; Ga 26: 2.77 3.47 0.13", "about_this_form": ["Its H is bonded as at charge +1, and metals nearby trap the two further electrons. Except in Ga-rich films with no In, such forms nearly always lie over their site's form at +1 in HSE06, even with the Fermi level at the conduction edge.", "The film doesn't go back once this defect is undone, so its changes include a lasting rearrangement."], "nuclei": [{"nucleus": "²H of atom 180", "is": "a hydroxyl's H", "neighbours_(and_how_many_O_each_metal_has)": "nearest O at 0.983 and 1.76 Å; its O has Ga at 1.83 Å (4 O)", "C_Q_MHz": {"r²SCAN": 0.23, "LAK": 0.228, "HSE06": 0.231}, "η": {"r²SCAN": 0.05, "LAK": 0.04, "HSE06": 0.05}}, {"nucleus": "¹⁷O of atom 140", "is": "a hydroxyl's O", "neighbours_(and_how_many_O_each_metal_has)": "Ga at 1.83 Å (4 O); H at 0.983 Å", "from_the_defect_Å": 0.98, "in_the_perfect_film": "Ga at 1.86 Å (4 O), Ga at 1.89 Å (4 O), Ga at 2.18 Å (5 O)", "moved_from_there_Å": 1.19, "in_the_perfect_film_in_r²SCAN": {"C_Q_MHz": 5.68, "η": 0.63}, "C_Q_MHz": {"r²SCAN": 5.67, "LAK": -5.84, "HSE06": 5.74}, "η": {"r²SCAN": 0.97, "LAK": 0.96, "HSE06": 0.98}}, {"nucleus": "⁷¹Ga of atom 54", "is": "a metal with a share of the trapped electrons", "neighbours": "O at 1.88, 1.89 and 1.96 Å; nearest metal Ga at 2.41 Å", "from_the_defect_Å": 2.7, "in_the_perfect_film": "O at 1.81, 1.84, 1.84 and 1.86 Å; nearest metal In at 2.85 Å", "moved_from_there_Å": 0.72, "s_electrons_gained_in_r²SCAN": 0.12, "in_the_perfect_film_in_r²SCAN": {"C_Q_MHz": 16.5, "η": 0.18}, "C_Q_MHz": {"r²SCAN": -30.6, "LAK": -32.0, "HSE06": -31.8}, "η": {"r²SCAN": 0.26, "LAK": 0.24, "HSE06": 0.25}}, {"nucleus": "⁷¹Ga of atom 26", "is": "a metal with a share of the trapped electrons", "neighbours": "O at 1.89, 1.91 and 1.94 Å; nearest metal Ga at 2.41 Å", "from_the_defect_Å": 4.45, "in_the_perfect_film": "O at 1.81, 1.86, 1.87 and 1.89 Å; nearest metal Ga at 3.01 Å", "moved_from_there_Å": 0.51, "s_electrons_gained_in_r²SCAN": 0.08, "in_the_perfect_film_in_r²SCAN": {"C_Q_MHz": -18.0, "η": 0.93}, "C_Q_MHz": {"r²SCAN": -12.1, "LAK": -13.7, "HSE06": -13.1}, "η": {"r²SCAN": 0.55, "LAK": 0.49, "HSE06": 0.54}}], "other_atoms_within_4_Å": {"columns": "the atom (and its neighbours), its distance from the defect in Å, C_Q in MHz in the perfect film in r²SCAN, the same here in r²SCAN, LAK and HSE06, and η here in r²SCAN", "rows": ["O 76 (Ga3) 1.76 5.76 3.40 3.27 3.53 0.32", "Ga 16 (4 O) 2.31 17.9 -22.2 -22.1 -23.3 0.36", "O 148 (InGa2) 2.48 -3.63 5.68 5.43 5.81 0.44", "Ga 39 (4 O) 2.53 10.8 -15.3 -15.7 -16.0 0.55", "O 164 (Ga3, was InGa2) 2.57 5.38 -4.40 -4.19 -4.54 0.79", "Ga 41 (4 O, was 5 O) 2.59 -19.9 -14.6 -14.8 -15.4 0.69", "O 95 (Ga3) 2.62 7.16 7.38 7.00 7.52 0.20", "Ga 58 (5 O, was 4 O) 2.69 13.9 -23.5 -23.7 -24.5 0.40", "O 173 (Ga3) 3.05 5.50 6.19 5.89 6.31 0.34", "O 174 (InGa3) 3.17 2.93 2.46 2.32 2.51 0.65", "O 177 (Ga2) 3.19 5.43 5.79 5.45 5.93 0.79", "Ga 30 (4 O) 3.34 -15.4 16.9 16.8 17.6 0.66", "O 119 (Ga3) 3.38 5.97 5.96 5.69 6.11 0.09", "O 97 (Ga3) 3.41 5.86 5.12 4.77 5.33 0.29", "Ga 51 (5 O, was 4 O) 3.44 -15.4 -8.5 -8.7 -8.9 0.36", "Ga 23 (6 O, was 5 O) 3.58 -15.1 -10.0 -10.0 -10.4 0.29", "O 129 (Ga3) 3.63 6.60 7.01 6.70 7.15 0.15", "O 169 (Ga3) 3.70 7.50 6.44 6.09 6.62 0.32", "Ga 22 (5 O) 3.71 12.1 9.3 9.5 9.7 0.17", "Ga 71 (4 O, was 5 O) 3.83 -23.5 -23.2 -23.2 -24.2 0.86", "O 121 (Ga3) 3.85 4.69 4.50 4.16 4.69 0.32", "O 115 (Ga3) 3.93 5.44 5.55 5.21 5.70 0.15", "O 165 (Ga3) 3.96 4.62 2.86 2.65 2.92 0.62"]}, "run_times": ["r²SCAN ground state, with core levels and field gradients, in VASP, 2 runs (180 to 181 atoms): 565 to 642 s each on 16 vCPUs (Intel Xeon).", "LAK ground state, with core levels and field gradients, in VASP (181 atoms): 1,008 s on 16 vCPUs (AMD EPYC).", "HSE06 ground state, with core levels and field gradients, in VASP (181 atoms): 4,149 s on 16 vCPUs (AMD EPYC)."]}